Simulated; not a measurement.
{"film": "amorphous In–W oxide (In:W = 14:1)", "defect": "a proton", "series": "Protons in whole cells of amorphous oxides, from film to film", "method": "Plane-wave PAW DFT in our DFT code, at the one k-point (¼, ¼, ¼) and at the film's own fixed lattice. r²SCAN found the structures, with the middle of a smooth cutoff at 330 eV in the searches and then at 540 eV. HSE06, DD-PBE0 and HISS are single points at those structures, at 510 eV. DD-PBE0 has 1/ε∞ = 0.24 of exact exchange, by the film's calculated ε∞, and HISS is a double range-separated hybrid. An even number of electrons was relaxed without spin, and then tested for a lower magnetic state in r²SCAN, but in the hybrids' single points only where W has about a fifth or more of r²SCAN's highest filled level. \"HSE06, relaxed\" has each structure converged again in HSE06. The search alone was at the k-point (½, ½, ½). A site is named by the metals about its O in the perfect film. The proton was relaxed from three starts on every O, and from more on the lower ones, with no anneal of the film. The hydride was relaxed in holes throughout the cell, and again about the lowest. No search was made for single electrons on one or two W ions, which r²SCAN may not hold. A minimum or a hop wasn't kept if its atoms that move over 0.5 Å are 20 or more, and form a chain across the cell, and so join their own images. A glass can relax for good when it's disturbed. So at low or limiting minima the defect was undone and the film relaxed, and any gain of over 0.05 eV was added back there, and at each minimum that is nearer to that film than to the first. That test can miss a gain, so a low site may still owe some of its depth to one. It can also find a gain that a form hadn't taken, which puts that form too high. At −1, H was also searched throughout the cell as a hydroxyl beside two electrons that metals trap, mostly by drawing two metals together as the O between them made way, or by making room for a lone pair on any Sn, Sb or Ge. That search was at (¼, ¼, ¼), and passed over any form whose undoing left the glass itself lower. Each such form has its own correction for images. It had no hops, so how fast it arises is unknown. The table's energies are r²SCAN single points at 540 eV on the search's structures. An O's lowest minimum may also be one that the search for hops came upon, and the low sites were searched hardest. The cell's lowest were relaxed again at 540 eV. A formation energy has the Fermi level at the same method's conduction edge, with the atoms at rest, counts O from ½O₂ and H from ½H₂, and has Kumagai and Oba's correction for a charge's images, as the mean over the cell's converged structures at that charge. The level is the Fermi level at which the lowest forms that were found at the two charges tie, wherever they lie in the cell. It's counted from that edge, so one in the gap is negative. Lengths, charges and harmonic wavenumbers are r²SCAN's. A metal counts as bonded to O and to H within 2.65 and 2.45 Å for In and 2.55 and 2.25 Å for W. A bond to O is broken or made if it passes that by 0.15 Å on both sides.", "film's_making": "The film is modelled by 6 cubic and periodic cells of 156 atoms, with no surface and no hydrogen of their own. They're fully oxidised (In at +3, W at +6), so no cation dopes them, and they have no carriers. A learned potential cooled each from a melt, at 30 K/ps from 1,900 to 700 K, at no pressure. Its cations began mixed at random, and cells so small can't show whether they would separate. 1 more of this film's cells was dropped for beginning to crystallise. r²SCAN relaxed the cells to zero pressure, though a cube keeps a shear stress, mostly of 1 to 2 GPa, and aged them: it put a vacancy (neutral, and +2) or a proton at each O, or a hydride beside each metal atom, relaxed, undid that and relaxed again, and kept forms that were over 0.04 eV lower with no O–O or metal–metal bond. A wider search can still find lower ones. A sputtered or ALD film isn't made so, and its structure may differ.", "known_errors": "The following tests are of the same methods in amorphous In–Ga–Zn oxides, and not in this film. In six cells of different compositions, r²SCAN's search for the proton went on with more starts at every O and about 70% more hops, which lowered the lowest site in one, by 0.06 eV. An anneal by a learned potential, of 32 ps at up to 900 K, then led to a deeper site in two, by 0.12 and 0.18 eV (9 and 15% of the long-range barrier), or in all six, by up to 0.5, if changes that span the cell count. None of those cells was of lowered density. Some of a site's depth in a hybrid may be a gain of the film's that r²SCAN lacks. The remaining tests were of defects at single sites in such films. Forms in five compositions were relaxed again in cells eight times as large, in r²SCAN at the lower cutoff and with no new search. Some bare vacancies then gave their electrons to the band, and fell by 0.4 to 1.5 eV (30% of r²SCAN's gap or more), so the small cell can hold forms that a film wouldn't. They were all three neutral ones whose filled level lay within 0.3 eV of the conduction edge, three of 13 from there to 0.7, and seven of nine at +1 within 0.6, but none of 13 deeper forms. With electrons kept at the defect, 39 levels moved by 0.05 eV (root mean square; 4% of that gap), and 81 formation energies by 0.06, but 20 others, in which more than five atoms move over 0.5 Å, by 0.18 (15%). At the same structures, 16 r²SCAN levels differed in VASP by 0.04 eV, and 40 formation energies by 0.07 (root mean squares; 3 and 5% of the gap). From each method's conduction edge, 29 levels lay on average 0.57 eV higher in r²SCAN than in the RPA with G₀W₀'s edge, and 0.40 higher in HSE06 (19 and 14% of G₀W₀'s gap). DD-PBE0's and HISS's differed from the RPA's by 2 and 5% of it (root mean squares), though their gaps are 17% wider. Those tests were made before the hydroxyl was searched at −1. With about twice the starts its energy stayed within 0.05 eV at 17 of 24 sites, fell at six, by up to 0.3 eV (about 25% of r²SCAN's gap), and rose at one, by 0.4. A site then also starts from the whole cell's other minima, which lowered about one in eight, by a median of 0.3 eV and up to 1.2. Others may be missed by as much. In cells eight times as large, 20 forms with two electrons trapped beside one H were relaxed again too. Five of the nine whose filled level lay over r²SCAN's conduction edge or within 0.3 eV of it gave them to the band, but none of 11 deeper ones. With their electrons kept, their levels moved by 0.05 eV (root mean square; 3% of r²SCAN's gap). With the hydroxyl, 13 r²SCAN levels differed in VASP by 0.02 eV (2% of the gap), and 11 lay on average 0.57 eV over the RPA's, HSE06's 0.36 over, DD-PBE0's 0.04 under and HISS's 0.06 over (19, 12, 1 and 2% of G₀W₀'s gap). The correction for images puts its whole charge at the H, which by a model of two point charges lowers its level by about 0.02 eV.", "lab_check": "Nothing that this method gives for defects in this film has been checked against measurements. Against six measured amorphous oxides with Sn or Mg, HSE06's gaps were on average 31% too narrow, and HISS's and DD-PBE0's 12 and 15% off (root mean squares). What follows is of the same method in oxides of In, Ga and Zn alone. We found no measured thermodynamic level or formation energy of this defect in an amorphous film, so those and their trends with composition are unchecked. r²SCAN and HSE06 make H a shallow donor in crystalline ZnO, In₂O₃ and β-Ga₂O₃, as H or muonium is observed to be, while DD-PBE0 and HISS put its (+1/−1) level 0.3 eV under β-Ga₂O₃'s conduction edge. In dense amorphous InGaZnO₄ each method makes the lowest H⁺ stabler than the lowest H⁻ up to the conduction edge, in all eight cells, and in HSE06 no neutral atom was stable at any of 58 sites, as measured carriers and muons imply. A hydroxyl beside two trapped electrons, which was searched after that check, is stabler than the cell's lowest H⁺ at the edge in one of them in DD-PBE0 and HISS, and in none in r²SCAN or HSE06. With no bar set, H⁻'s filled level there (at the 50 or so sites where it stood out from the valence band) was on average 27% shallower in HSE06 than a measured state that grows with H but may be OH's, and 3 to 6% deeper in HISS and DD-PBE0. Five of hydrogen's harmonic wavenumbers in crystalline ZnO and In₂O₃ were 5.3% from measured ones in r²SCAN (root mean square, with the stretches' anharmonicity taken out), which just misses our bar of 5%. HSE06's gap of amorphous InGaZnO₄ is 21% under measured ones, and DD-PBE0's and HISS's are 8 to 9% over.", "cell": {"name": "cell 5", "atoms": "In56 W4 O96", "side_Å": 12.61, "film's_density_g/cm³": 7.04, "defects_per_cm³": "5e+20"}, "table_in_r²SCAN": {"columns": "the O and its metals; and at its lowest minimum, H's distances to that O and to the next in Å, the furthest move of an atom of the film in Å, and the energy. Energies are in eV, over the table's lowest.", "rows": ["60 In3 0.970 2.68 0.5 0.96", "62 In4 0.984 2.20 0.6 1.10", "63 In3 0.986 1.93 0.3 0.93", "64 In4 1.048 1.37 0.5 0.99", "65 In4 1.029 1.54 0.4 1.31", "66 In4 0.969 2.59 0.9 0.32", "67 InW 1.006 1.54 3.4 0.57", "68 In4 0.971 2.03 0.6 0.85", "69 InW 0.998 1.79 0.8 1.04", "70 In3 0.996 1.62 0.7 1.21", "71 In4 0.986 1.94 0.6 1.29", "72 In2W 1.011 1.65 0.5 1.52", "73 In3 0.971 2.32 0.2 0.95", "74 In4 0.999 1.66 0.4 0.91", "75 In4 1.007 1.60 0.8 0.74", "76 In4 0.985 1.79 0.9 0.71", "77 In2W 0.983 1.84 0.8 1.15", "78 In4 0.983 2.06 0.9 1.52", "79 In3 1.058 1.39 0.6 0.72", "80 In4 1.039 1.45 0.2 1.21", "81 In4 0.998 1.76 0.3 1.14", "82 In2W 0.982 1.71 0.5 1.08", "83 In4 1.027 1.50 0.3 0.72", "84 In3W 0.993 1.70 1.0 1.29", "85 In4 1.007 1.64 1.1 0.53", "86 In3W 0.986 1.79 0.3 1.30", "87 In4 0.982 1.94 0.6 1.14", "88 In4 1.041 1.38 0.5 0.77", "89 In4W 1.007 1.72 1.0 1.07", "90 In3 0.990 1.67 0.6 0.15", "91 In4 1.029 1.42 2.4 0.46", "92 In4 1.016 1.58 0.9 0.41", "93 In4 0.969 2.26 1.2 0.69", "94 In4 0.982 1.84 0.8 1.27", "95 In4 1.012 1.61 0.4 1.12", "96 In4 0.987 1.78 0.7 1.12", "97 In3W 1.023 1.44 0.7 0.90", "98 In4 0.991 1.70 0.4 0.77", "99 In4 1.011 1.55 0.9 0.87", "100 In3W 0.973 2.23 0.7 1.74", "101 In2W 0.979 1.83 0.2 0.60", "102 In4 0.993 1.82 0.5 1.30", "103 In4 0.984 1.72 0.7 0.21", "104 In4 0.979 1.86 0.6 0.69", "105 In2W 1.099 1.32 0.5 0.24", "106 In4 1.004 1.66 0.5 1.02", "107 In4 0.986 1.91 1.7 0.97", "108 In4 0.996 1.62 0.5 1.21", "109 In4 0.984 1.68 1.0 0.53", "110 In3W 1.021 1.47 0.4 1.23", "111 In4 1.032 1.45 0.5 0.17", "112 In4 1.051 1.47 1.0 0.49", "113 In3W 1.010 1.53 0.6 1.03", "114 In4 0.978 2.07 0.4 1.20", "115 In3W 0.977 1.93 0.8 1.43", "116 In4 0.994 1.73 0.9 1.28", "117 In4 0.969 2.38 0.8 0.90", "118 In4 0.989 1.71 1.4 0.68", "119 In4 0.990 1.61 0.6 1.32", "120 In4 1.008 1.58 0.4 0.80", "122 In2W 1.000 1.76 0.5 0.55", "123 In4 0.988 1.60 1.9 0.51", "124 In4 0.986 1.69 0.6 0.72", "125 In4 0.984 1.79 0.8 0.90", "126 In4 0.974 2.21 0.9 0.95", "127 In3 0.984 1.65 0.4 0.00", "128 In3 1.027 1.57 0.6 0.62", "129 In2W 1.034 1.43 0.6 0.94", "130 In3 0.968 2.18 0.4 0.38", "131 In2W 0.982 1.71 0.3 1.00", "132 In3W 1.019 1.53 0.8 0.96", "133 In4 0.981 1.83 0.7 1.53", "134 In4 0.989 1.76 1.2 0.39", "135 In3 1.011 1.61 0.6 0.50", "136 In4 1.011 1.59 0.4 1.29", "138 In4 0.987 1.81 0.4 1.33", "139 In4 1.050 1.44 0.5 1.00", "140 In4 0.989 1.89 0.5 1.49", "141 InW 1.004 1.70 0.2 1.06", "142 In3 0.975 2.13 0.2 0.80", "143 In3 1.000 1.65 0.4 0.35", "144 In4 0.966 2.26 0.5 1.07", "145 In3 0.975 1.94 0.9 0.64", "146 In3W 1.003 1.57 0.6 1.07", "147 In4 0.967 2.25 0.6 1.12", "148 In2W 0.999 1.59 0.7 1.26", "149 In4 1.016 1.58 0.5 1.41", "150 In4 1.001 1.60 0.9 0.86", "151 In3 0.990 1.63 0.5 1.41", "152 In2W 1.013 1.56 0.3 1.50", "153 In4 1.003 1.72 0.5 1.08", "154 In2W 0.995 1.93 0.6 1.20", "155 In4 1.045 1.49 0.4 1.27"], "mean_eV": 0.94, "standard_deviation_eV": 0.36, "mean_by_metals_eV": {"In3": "0.69 at 14 sites", "InW": "0.89 at 3 sites", "In4": "0.94 at 55 sites", "In2W": "1.00 at 11 sites", "In3W": "1.22 at 9 sites"}}, "O_on_which_no_minimum_was_kept": {"In4": 1, "InW": 1, "In3": 1}, "cell's_gap_eV": {"r²SCAN": 1.16, "HSE06": 2.1, "DD-PBE0": 2.7, "HISS": 3.05, "HSE06, relaxed": 2.18}, "lowest_at_charge_+1": [{"site": "O 127 (In3)", "its_metals_in_the_perfect_film_(and_how_many_O_each_has)": "In at 2.07 Å (6 O), In at 2.13 Å (5 O), In at 2.14 Å (6 O)", "hydrogen_is": "a hydroxyl", "hydrogen": [{"nearest_O_Å": 0.985, "next_O_Å": 1.64, "between_those_O_Å": 2.59, "nearest_O's_metals": "In at 2.14 Å (6 O), In at 2.27 Å (6 O), In at 2.31 Å (5 O)", "Bader_charge_e": 0.63}], "H's_wavenumbers_cm⁻¹": [3288, 1001, 826], "film's_change": {"furthest_move": "O by 0.42 Å", "bonds_broken": "1 In–O"}, "atoms_within_3.5_Å_xyz": "H 0.00 0.00 0.00; O 0.12 0.69 0.69; O -0.48 -0.74 -1.39; O 1.84 -1.43 -0.81; W 0.10 -2.43 -1.00; In -1.95 1.63 0.77; O 1.52 1.65 -1.56; In 2.20 1.67 0.45; In 0.14 0.44 2.82; O -0.01 -2.77 0.77; O -2.18 1.27 -1.41; In 1.21 -0.17 -2.62; O -3.01 -0.19 1.03; In -0.45 2.51 -1.94; O -2.15 -2.39 -0.68; O -0.67 3.34 0.17; O -1.12 -1.44 2.96; O 1.61 -1.08 2.89", "formation_energy_eV": {"r²SCAN": -1.65, "HSE06": -1.55, "DD-PBE0": -1.28, "HISS": -1.26, "HSE06, relaxed": -1.49}}, {"site": "O 90 (In3)", "its_metals_in_the_perfect_film_(and_how_many_O_each_has)": "In at 2.03 Å (5 O), In at 2.12 Å (5 O), In at 2.12 Å (6 O)", "hydrogen_is": "a hydroxyl", "hydrogen": [{"nearest_O_Å": 0.99, "next_O_Å": 1.67, "between_those_O_Å": 2.55, "nearest_O's_metals": "In at 2.07 Å (5 O), In at 2.21 Å (6 O)", "Bader_charge_e": 0.62}], "H's_wavenumbers_cm⁻¹": [3192, 1132, 818], "film's_change": {"furthest_move": "In by 0.63 Å", "move_over_0.5_Å": "1 In and 1 O", "bonds_broken": "2 In–O", "bonds_made": "3 In–O"}, "atoms_within_3.5_Å_xyz": "H 0.00 0.00 0.00; O 0.04 0.83 -0.54; O -0.51 -1.59 0.09; In -0.13 -1.35 -2.10; O 2.55 0.00 0.49; In -1.23 2.31 0.15; In 2.14 1.20 -1.13; In -2.16 -1.39 1.42; O 1.88 -0.71 -2.25; O 0.08 2.38 1.87; In 1.85 0.87 2.25; O 1.03 -1.22 2.81; O -1.23 0.25 -3.00; O -2.12 0.39 2.58; In 0.64 -3.33 0.29", "formation_energy_eV": {"r²SCAN": -1.5, "HSE06": -1.46, "DD-PBE0": -1.17, "HISS": -1.2, "HSE06, relaxed": -1.43}}, {"site": "O 91 (In4)", "its_metals_in_the_perfect_film_(and_how_many_O_each_has)": "In at 2.10 Å (5 O), In at 2.16 Å (6 O), In at 2.20 Å (6 O), In at 2.63 Å (6 O)", "hydrogen_is": "a hydroxyl", "hydrogen": [{"nearest_O_Å": 1.028, "next_O_Å": 1.42, "between_those_O_Å": 2.45, "nearest_O's_metals": "In at 2.12 Å (5 O), In at 2.16 Å (5 O), In at 2.33 Å (6 O)", "Bader_charge_e": 0.64}], "H's_wavenumbers_cm⁻¹": [2466, 1243, 1156], "film's_change": {"furthest_move": "O by 2.36 Å", "move_over_0.5_Å": "12 O and 7 In", "bonds_broken": "11 In–O and 1 W–O", "bonds_made": "10 In–O"}, "atoms_within_3.5_Å_xyz": "H 0.00 0.00 0.00; O 0.84 -0.39 -0.45; O -1.22 0.60 0.44; In 0.63 0.41 -2.41; O -0.67 -2.53 0.51; In -2.30 -1.26 0.50; In -0.67 1.09 2.36; In 2.71 -0.23 0.60; O 1.60 0.70 2.22; O 0.45 2.31 -1.58; In 0.88 -2.69 -0.82; In -1.48 2.66 -0.46; O -2.26 -1.59 -1.71; O 0.54 -1.78 -2.73", "formation_energy_eV": {"r²SCAN": -1.19, "HSE06": -1.37, "DD-PBE0": -1.07, "HISS": -1.36, "HSE06, relaxed": -1.32}, "notes": ["This site came from another search of the cell, and was added once this one had ended. No hop from it or form at −1 about it was tried here, so the long-range barrier and D hold only once it's in equilibrium with the other sites. The lowest way out of it that a search at a single site found was 0.98 eV high in r²SCAN."]}], "lowest_H⁻_at_charge_−1,_from_156_starts": [{"hydrogen_is": "H on metal", "hydrogen": [{"nearest_O_Å": 2.48, "its_metals": "In at 1.73 Å (4 O)", "Bader_charge_e": -0.32}], "H's_wavenumbers_cm⁻¹": [1705, 673, 544], "film's_change": {"furthest_move": "O by 0.89 Å", "move_over_0.5_Å": "1 O", "bonds_broken": "1 In–O", "bonds_made": "1 In–O"}, "atoms_within_3.5_Å_xyz": "H 0.00 0.00 0.00; In 1.48 0.62 -0.63; O 0.54 -2.33 -0.65; O -0.49 2.41 -1.06; O -2.64 0.26 -0.45; O 1.95 1.06 1.57; In 0.13 0.77 2.62; O -1.09 2.16 1.74; O 1.67 -1.78 2.00; In -2.34 2.26 0.16; O -0.87 -1.19 2.97; O 2.39 -0.09 -2.42; In -2.67 -1.57 -1.50; W 1.34 -3.08 0.76", "formation_energy_eV": {"r²SCAN": 1.19, "HSE06": 1.0, "DD-PBE0": 0.73, "HISS": 0.5, "HSE06, relaxed": 0.93}}, {"hydrogen_is": "H on metal", "hydrogen": [{"nearest_O_Å": 2.196, "its_metals": "In at 1.80 Å (4 O), In at 2.07 Å (5 O)", "Bader_charge_e": -0.38}], "H's_wavenumbers_cm⁻¹": [1543, 983, 574], "film's_change": {"furthest_move": "O by 0.40 Å"}, "atoms_within_3.5_Å_xyz": "H 0.00 0.00 0.00; In 1.55 0.25 0.87; In -1.04 1.78 0.22; O -0.98 -1.30 -1.47; O 1.01 2.27 0.28; O 0.98 -1.74 1.70; O -0.81 1.73 -1.94; O -0.50 1.21 2.49; O -2.76 0.66 0.64; In -2.78 -1.24 -0.47; O 2.98 0.14 -0.85; In -0.53 -0.11 -3.09; O -2.32 -1.87 1.58", "formation_energy_eV": {"r²SCAN": 1.48, "HSE06": 1.38, "DD-PBE0": 1.11, "HISS": 0.96, "HSE06, relaxed": 1.37}}], "level_(+1/−1)_with_H⁻_alone_at_−1,_from_the_conduction_edge_eV": {"r²SCAN": 1.42, "HSE06": 1.28, "DD-PBE0": 1.0, "HISS": 0.93, "HSE06, relaxed": 1.21}, "methods_agree_on_its_sign": true, "lowest_hydroxyls_beside_two_trapped_electrons_at_charge_−1,_from_332_starts": [{"hydrogen_is": "a hydroxyl", "hydrogen": [{"nearest_O_Å": 0.974, "next_O_Å": 1.82, "between_those_O_Å": 2.7, "nearest_O's_metals": "In at 2.14 Å (4 O), In at 2.26 Å (6 O), In at 2.62 Å (7 O)", "Bader_charge_e": 0.6}], "trapped_electrons": {"of_the_highest_filled_level": "In with 3 O has 21% (and gains 0.66 e), In with 4 O has 14% (and gains 0.39 e)", "closest_of_those_metals": "In–In at 2.69 Å, against 3.32 in the perfect film"}, "H's_wavenumbers_cm⁻¹": [3547, 979, 723], "film's_change": {"furthest_move": "O by 1.55 Å", "move_over_0.5_Å": "2 O and 2 In", "bonds_broken": "4 In–O", "bonds_made": "4 In–O"}, "atoms_within_3.5_Å_xyz": "H 0.00 0.00 0.00; O 0.50 -0.37 -0.75; O -0.07 0.38 1.78; In 2.62 0.04 -0.09; In 0.06 -2.46 -0.94; O -0.82 2.27 -1.46; O 1.89 2.05 -0.50; O -2.52 -0.06 -1.43; In 0.76 2.52 1.22; O 0.02 -2.51 1.48; W 0.58 -1.07 2.67; In -0.92 0.46 -2.79; O 2.22 -1.10 1.73; In -3.41 0.24 0.47", "formation_energy_eV": {"r²SCAN": 0.4, "HSE06": 0.19, "DD-PBE0": -0.08, "HISS": -0.16, "HSE06, relaxed": 0.17}, "notes": ["It came from the search at a single site, whose runs are in that one's record."]}, {"hydrogen_is": "a hydroxyl", "hydrogen": [{"nearest_O_Å": 0.989, "next_O_Å": 1.73, "between_those_O_Å": 2.7, "nearest_O's_metals": "In at 2.18 Å (6 O), In at 2.20 Å (6 O), In at 2.63 Å (7 O)", "Bader_charge_e": 0.6}], "trapped_electrons": {"of_the_highest_filled_level": "In with 4 O has 18% (and gains 0.56 e), In with 4 O has 17% (and gains 0.56 e)", "closest_of_those_metals": "In–In at 2.73 Å, against 4.72 in the perfect film"}, "H's_wavenumbers_cm⁻¹": [3228, 1117, 875], "film's_change": {"furthest_move": "In by 2.20 Å", "move_over_0.5_Å": "2 In and 2 O", "bonds_broken": "7 In–O", "bonds_made": "6 In–O"}, "atoms_within_3.5_Å_xyz": "H 0.00 0.00 0.00; O -0.73 -0.13 -0.66; O 0.95 0.54 1.34; In -0.92 0.36 2.42; In -2.07 -1.74 -0.07; In -0.02 0.03 -2.73; O 0.23 1.94 -1.94; O -1.31 -1.60 1.89; In -1.58 2.36 -0.68; In 2.83 -0.26 0.69; O 2.47 -1.76 -0.78; In 1.89 2.41 -0.75; O -2.31 1.77 1.33; O 0.09 3.19 0.48; O 3.11 0.78 -1.29; O -0.81 -3.38 -0.10", "formation_energy_eV": {"r²SCAN": 0.61, "HSE06": 0.15, "DD-PBE0": -0.1, "HISS": -0.38, "HSE06, relaxed": 0.11}, "notes": ["Here, in r²SCAN, the highest filled level lies over the conduction edge or within 0.3 eV of it, so in a larger cell the band may take its electrons."]}, {"hydrogen_is": "a hydroxyl", "hydrogen": [{"nearest_O_Å": 1.009, "next_O_Å": 1.51, "between_those_O_Å": 2.52, "nearest_O's_metals": "In at 2.15 Å (6 O), In at 2.22 Å (6 O), In at 2.28 Å (6 O)", "Bader_charge_e": 0.62}], "trapped_electrons": {"of_the_highest_filled_level": "In with 3 O has 28% (and gains 0.78 e), In with 5 O has 6% (and gains 0.17 e)", "closest_of_those_metals": "In–In at 3.15 Å, against 3.56 in the perfect film"}, "H's_wavenumbers_cm⁻¹": [2781, 1194, 1136], "film's_change": {"furthest_move": "O by 1.51 Å", "move_over_0.5_Å": "3 O and 2 In", "bonds_broken": "7 In–O", "bonds_made": "3 In–O"}, "atoms_within_3.5_Å_xyz": "H 0.00 0.00 0.00; O -0.36 -0.76 -0.56; O 0.51 1.12 0.87; In -1.06 2.25 0.15; In -0.50 -2.29 1.04; In 1.25 -1.54 -1.75; O -1.08 1.53 -1.98; In 2.28 1.63 -0.32; O -1.10 -0.95 2.43; In -2.28 -0.22 -1.69; O -2.95 0.07 0.33; O 2.04 0.46 -2.12; In 0.48 0.66 2.98; O 0.64 -3.21 -0.41; In 2.85 -0.85 1.56", "formation_energy_eV": {"r²SCAN": 0.74, "HSE06": 0.51, "DD-PBE0": 0.25, "HISS": 0.23, "HSE06, relaxed": 0.45}, "notes": ["Here, in r²SCAN, the highest filled level lies over the conduction edge or within 0.3 eV of it, so in a larger cell the band may take its electrons."]}, {"hydrogen_is": "a hydroxyl", "hydrogen": [{"nearest_O_Å": 0.978, "next_O_Å": 2.05, "between_those_O_Å": 2.82, "nearest_O's_metals": "In at 2.15 Å (5 O), In at 2.29 Å (6 O), In at 2.45 Å (7 O)", "Bader_charge_e": 0.59}], "trapped_electrons": {"of_the_highest_filled_level": "In with 3 O has 24% (and gains 0.75 e), In with 4 O has 12% (and gains 0.34 e)", "closest_of_those_metals": "In–In at 2.73 Å, against 3.32 in the perfect film"}, "H's_wavenumbers_cm⁻¹": [3507, 899, 808], "film's_change": {"furthest_move": "O by 1.76 Å", "move_over_0.5_Å": "4 O and 3 In", "bonds_broken": "5 In–O", "bonds_made": "5 In–O"}, "atoms_within_3.5_Å_xyz": "H 0.00 0.00 0.00; O -0.24 0.67 -0.67; O 1.05 -1.76 -0.06; In -0.25 -1.31 -2.11; O 2.46 0.58 0.32; O -1.88 -1.64 -0.66; In 1.82 1.33 -1.43; In -1.59 2.22 -0.05; In 1.43 0.98 2.12; O -0.35 2.34 1.69; O 0.54 -1.12 2.69; O 1.66 -0.62 -2.56; In -2.78 -1.36 1.25; In 3.04 -1.48 0.62; O -1.49 0.19 -3.12", "formation_energy_eV": {"r²SCAN": 0.83, "HSE06": 0.56, "DD-PBE0": 0.29, "HISS": 0.19, "HSE06, relaxed": 0.56}}], "that_level_with_the_lower_of_H⁻_and_a_hydroxyl_beside_two_trapped_electrons_eV": {"r²SCAN": 1.03, "HSE06": 0.85, "DD-PBE0": 0.59, "HISS": 0.49, "HSE06, relaxed": 0.8}, "methods_agree_on_that_one's_sign": true, "notes": ["The defect was undone at 53 minima of charge +1, and the film gained under 0.05 eV at each, in r²SCAN.", "At 540 eV, 1 of the search's low minima became the same structure as another, which is counted once."], "run_times": ["rough r²SCAN relaxations of a search, in our DFT code, 165 runs (156 to 157 atoms): 38 to 2,879 s each on 4 vCPUs (AMD EPYC, Intel Xeon).", "r²SCAN single points at the search's sites, with the search for lower states, in our DFT code, 6 runs (157 atoms): 11 to 148 s each on one H100.", "r²SCAN relaxation and single point, in our DFT code, 16 runs (156 to 157 atoms): 213 to 536 s each on 8 vCPUs (AMD EPYC, Intel Xeon).", "single points in HSE06, DD-PBE0, HISS, with the search for lower states, in our DFT code, 33 runs (156 to 157 atoms): 41 to 122 s each on one H100.", "HSE06 relaxation and single point, in our DFT code, 13 runs (156 to 157 atoms): 23 to 47 s each on one H100.", "single points in r²SCAN, HSE06, DD-PBE0, HISS, with the search for lower states, in our DFT code (156 atoms): 158 s on one H100.", "single points in HSE06, with the search for lower states, in our DFT code (156 atoms): 36 s on one H100.", "the whole cell's rough r²SCAN force constants, by finite differences, in our DFT code, 25 runs (157 atoms): 117 to 199 s each on one H100.", "r²SCAN saddle search and single point, in our DFT code, 18 runs (157 atoms): 225 to 912 s each on 8 vCPUs (AMD EPYC, Intel Xeon).", "HSE06 saddle search and single point, in our DFT code, 18 runs (157 atoms): 29 to 70 s each on one H100.", "the molecule H₂ in each method, in our DFT code (2 atoms): 312 s on 8 vCPUs (Intel Xeon).", "r²SCAN force constants by finite differences, in our DFT code, 12 runs (157 atoms): 320 to 1,017 s each on 8 vCPUs (AMD EPYC, AMD EPYC 9755, Intel Xeon)."]}